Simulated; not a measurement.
{"formula": "CH6N2", "space_group": "P2_1/c", "property": "phonon spectrum", "method": {"name": "harmonic phonons by finite displacements in r²SCAN+rVV10", "program": "The DFT code for the forces and phonopy 4.13 for the interpolation, with our own scripts for the force constants and sums", "known_error": "In our tests of r²SCAN on insulators without moments, the highest optical frequency at Γ, without any longitudinal shift, was typically 1.3% from the measured one (91 crystals) and the entropy at 298 K 1.2% (62), with nine in ten within about 6 and 4%, but one soft polar mode was 30% too low."}, "notes": ["The force constants are from frozen waves at 8 distinct wavevectors, on a superlattice that is at least 7 Å across.", "The LO–TO splitting is from Born charges and ε∞ found by perturbation theory with r²SCAN.", "The optical frequencies at Γ are without the shift of the longitudinal modes.", "The sums over the modes are given whether or not the crystal survives to each temperature, and leave out anharmonicity and thermal expansion.", "The low modes, which move whole molecules or free atoms against one another, weren't tested against measurement.", "An instability between the calculated wavevectors could be missed, as could a weak one to a uniform strain.", "The Debye temperature is that of a Debye spectrum with the same mean frequency, and can lie far from the usual one, which rests on the sound waves.", "A negative frequency is an imaginary one.", "Wavevectors q are in the reciprocal axes of the conventional cell.", "The remaining notes are on the crystal's structure and ground state.", "In a crystal of molecules, the gap in r²SCAN+rVV10 was typically 35 to 45% narrower than by G₀W₀ in our tests."], "caution": "Some of these results are doubtful; see the notes after them.", "values": {"has_imaginary_modes": null, "highest_frequency_cm-1": 3499, "optical_frequencies_at_gamma_cm-1": [63, 66, 69, 72, 74, 74, 102, 105, 110, 115, 120, 131, 140, 141, 153, 192, 216, 246, 255, 258, 259, 328, 331, 341, 345, 437, 454, 456, 461, 486, 508, 526, 557, 866, 866, 882, 890, 1014, 1028, 1031, 1046, 1051, 1052, 1060, 1063, 1137, 1141, 1143, 1146, 1171, 1174, 1177, 1201, 1248, 1254, 1257, 1280, 1359, 1369, 1378, 1390, 1418, 1426, 1426, 1431, 1467, 1471, 1471, 1475, 1482, 1485, 1491, 1494, 1530, 1530, 1558, 1559, 1653, 1668, 1672, 1682, 2948, 2950, 2950, 2951, 3024, 3025, 3025, 3026, 3076, 3078, 3079, 3082, 3221, 3222, 3224, 3228, 3259, 3261, 3275, 3276, 3493, 3494, 3495, 3496], "highest_longitudinal_frequency_at_gamma_cm-1": 3499, "frequencies_at_zone_boundary_cm-1": {"q = (1/2, 0, 0)": [23, 35, 52, 53, 67, 70, 74, 75, 75, 88, 103, 111, 113, 124, 133, 139, 140, 154, 189, 217, 245, 250, 253, 269, 327, 330, 341, 347, 435, 458, 458, 460, 485, 507, 535, 557, 865, 867, 886, 889, 1022, 1027, 1033, 1047, 1051, 1053, 1058, 1062, 1138, 1141, 1143, 1145, 1172, 1173, 1178, 1202, 1248, 1256, 1257, 1278, 1360, 1369, 1378, 1388, 1418, 1426, 1426, 1431, 1467, 1471, 1472, 1475, 1482, 1485, 1491, 1494, 1529, 1531, 1556, 1560, 1653, 1668, 1673, 1682, 2948, 2950, 2951, 2956, 3024, 3025, 3026, 3026, 3076, 3078, 3079, 3082, 3221, 3222, 3224, 3228, 3261, 3261, 3275, 3275, 3493, 3494, 3495, 3499], "q = (1/2, 0, 1/2)": [38, 38, 51, 51, 62, 62, 78, 78, 92, 92, 98, 98, 126, 126, 144, 144, 152, 152, 187, 187, 252, 252, 262, 262, 333, 333, 340, 340, 443, 443, 459, 459, 491, 491, 549, 549, 873, 873, 879, 879, 1032, 1032, 1038, 1038, 1054, 1054, 1060, 1060, 1139, 1139, 1145, 1145, 1170, 1170, 1190, 1190, 1254, 1254, 1273, 1273, 1363, 1363, 1385, 1385, 1421, 1421, 1428, 1428, 1468, 1468, 1473, 1473, 1486, 1486, 1490, 1490, 1544, 1544, 1547, 1547, 1659, 1659, 1680, 1680, 2949, 2949, 2951, 2951, 3024, 3024, 3026, 3026, 3078, 3078, 3080, 3080, 3224, 3224, 3226, 3226, 3267, 3267, 3278, 3278, 3493, 3493, 3496, 3496], "q = (0, 0, 1/2)": [44, 44, 53, 53, 64, 64, 71, 71, 82, 82, 103, 103, 128, 128, 142, 142, 156, 156, 184, 184, 251, 251, 264, 264, 330, 330, 344, 344, 443, 443, 459, 459, 495, 495, 549, 549, 875, 875, 877, 877, 1027, 1027, 1041, 1041, 1049, 1049, 1062, 1062, 1139, 1139, 1144, 1144, 1171, 1171, 1190, 1190, 1253, 1253, 1271, 1271, 1363, 1363, 1385, 1385, 1420, 1420, 1429, 1429, 1469, 1469, 1472, 1472, 1486, 1486, 1490, 1490, 1544, 1544, 1546, 1546, 1658, 1658, 1680, 1680, 2948, 2948, 2951, 2951, 3024, 3024, 3026, 3026, 3077, 3077, 3081, 3081, 3224, 3224, 3226, 3226, 3269, 3269, 3276, 3276, 3493, 3493, 3495, 3495], "q = (0, 1/2, 0)": [55, 55, 69, 69, 88, 88, 106, 106, 130, 130, 151, 151, 156, 156, 172, 172, 176, 176, 198, 198, 224, 224, 236, 236, 301, 301, 312, 312, 441, 441, 447, 447, 492, 492, 551, 551, 878, 878, 897, 897, 1025, 1025, 1042, 1042, 1046, 1046, 1063, 1063, 1146, 1146, 1148, 1148, 1178, 1178, 1206, 1206, 1239, 1239, 1255, 1255, 1378, 1378, 1388, 1388, 1419, 1419, 1427, 1427, 1449, 1449, 1456, 1456, 1497, 1497, 1504, 1504, 1530, 1530, 1561, 1561, 1681, 1681, 1698, 1698, 2947, 2947, 2948, 2948, 3028, 3028, 3031, 3031, 3078, 3078, 3080, 3080, 3218, 3218, 3238, 3238, 3258, 3258, 3282, 3282, 3493, 3493, 3494, 3494], "q = (1/2, 1/2, 0)": [61, 61, 75, 75, 80, 80, 104, 104, 132, 132, 151, 151, 154, 154, 172, 172, 175, 175, 199, 199, 224, 224, 236, 236, 303, 303, 311, 311, 442, 442, 445, 445, 493, 493, 551, 551, 878, 878, 898, 898, 1024, 1024, 1044, 1044, 1046, 1046, 1063, 1063, 1146, 1146, 1148, 1148, 1178, 1178, 1206, 1206, 1240, 1240, 1254, 1254, 1378, 1378, 1389, 1389, 1419, 1419, 1426, 1426, 1449, 1449, 1456, 1456, 1498, 1498, 1504, 1504, 1529, 1529, 1561, 1561, 1681, 1681, 1699, 1699, 2947, 2947, 2948, 2948, 3028, 3028, 3031, 3031, 3078, 3078, 3080, 3080, 3218, 3218, 3238, 3238, 3258, 3258, 3282, 3282, 3493, 3493, 3494, 3494], "q = (0, 1/2, 1/2)": [70, 70, 76, 76, 82, 82, 105, 105, 139, 139, 139, 139, 168, 168, 169, 169, 180, 180, 191, 191, 222, 222, 228, 228, 303, 303, 310, 310, 441, 441, 447, 447, 498, 498, 545, 545, 887, 887, 890, 890, 1029, 1029, 1033, 1033, 1056, 1056, 1061, 1061, 1146, 1146, 1149, 1149, 1188, 1188, 1193, 1193, 1240, 1240, 1255, 1255, 1380, 1380, 1385, 1385, 1419, 1419, 1426, 1426, 1451, 1451, 1453, 1453, 1501, 1501, 1504, 1504, 1543, 1543, 1549, 1549, 1680, 1680, 1699, 1699, 2947, 2947, 2948, 2948, 3029, 3029, 3031, 3031, 3078, 3078, 3080, 3080, 3223, 3223, 3227, 3227, 3273, 3273, 3275, 3275, 3493, 3493, 3494, 3494], "q = (1/2, 1/2, 1/2)": [78, 78, 80, 80, 83, 83, 97, 97, 136, 136, 140, 140, 168, 168, 170, 170, 177, 177, 193, 193, 220, 220, 228, 228, 306, 306, 308, 308, 443, 443, 444, 444, 499, 499, 544, 544, 886, 886, 891, 891, 1030, 1030, 1032, 1032, 1058, 1058, 1059, 1059, 1147, 1147, 1148, 1148, 1189, 1189, 1192, 1192, 1240, 1240, 1254, 1254, 1379, 1379, 1386, 1386, 1419, 1419, 1426, 1426, 1450, 1450, 1453, 1453, 1502, 1502, 1503, 1503, 1542, 1542, 1550, 1550, 1680, 1680, 1700, 1700, 2947, 2947, 2948, 2948, 3028, 3028, 3031, 3031, 3078, 3078, 3080, 3080, 3223, 3223, 3227, 3227, 3273, 3273, 3274, 3274, 3493, 3493, 3494, 3494]}, "dispersion_cm-1": {"(ζ, 0, 0)": {"ζ = 0": [0, 0, 0, 63, 66, 69, 72, 74, 74, 102, 109, 110, 115, 120, 131, 140, 141, "…", 3276, 3493, 3494, 3495, 3499], "ζ = 1/4*": [15, 21, 42, 59, 64, 67, 72, 73, 75, 104, 106, 110, 111, 122, 132, "…", 3276, 3493, 3494, 3495, 3499], "ζ = 1/2": [23, 35, 52, 53, 67, 70, 75, 75, 75, 88, 103, 111, 113, 124, 133, "…", 3275, 3275, 3493, 3494, 3495, 3499]}, "(0, ζ, 0)": {"ζ = 0": [0, 0, 0, 63, 66, 69, 72, 74, 74, 102, 105, 110, 115, 120, 131, 140, 141, "…", 3279, 3493, 3494, 3496, 3497], "ζ = 1/4*": [-24, 39, 65, 71, 71, 86, 95, 106, 110, 121, 132, 134, 138, 151, 155, "…", 3281, 3493, 3493, 3495, 3496], "ζ = 1/2": [55, 55, 69, 69, 88, 88, 106, 106, 130, 130, 151, 151, 156, 156, 172, 172, 176, 176, 198, 198, 224, 224, 236, 236, 301, 301, 312, 312, 441, 441, "…", 3238, 3238, 3258, 3258, 3282, 3282, 3493, 3493, 3494, 3494]}, "(0, 0, ζ)": {"ζ = 0": [0, 0, 0, 63, 66, 69, 72, 74, 75, 102, 105, 110, 115, 120, 131, 140, 141, "…", 3276, 3493, 3494, 3495, 3496], "ζ = 1/4*": [25, 29, 42, 60, 66, 66, 72, 72, 75, 96, 105, 107, 123, 125, 130, "…", 3277, 3493, 3494, 3495, 3496], "ζ = 1/2": [44, 44, 53, 53, 64, 64, 71, 71, 82, 82, 103, 103, 128, 128, 142, 142, 156, 156, 184, 184, 251, 251, 264, 264, 330, 330, 344, 344, 443, 443, "…", 3226, 3226, 3269, 3269, 3276, 3276, 3493, 3493, 3495, 3495]}}, "density_of_states": {"bin_width_cm-1": 200, "percent_of_modes": [18, 8, 7, 0, 4, 14, 8, 15, 4, 0, 0, 0, 0, 0, 4, 7, 7, 4]}, "mean_frequency_cm-1": 1360, "mean_frequency_by_element_cm-1": {"C": 720, "H": 1714, "N": 616}, "debye_temperature_of_the_mean_frequency_K": 2608, "widest_gap_cm-1": 1247, "branch_groups": [{"branches": 24, "range_cm-1": [0, 269], "kinetic_energy_percent": {"N": 48, "H": 27, "C": 25}}, {"branches": 4, "range_cm-1": [301, 349], "kinetic_energy_percent": {"H": 62, "N": 37}}, {"branches": 4, "range_cm-1": [432, 463], "kinetic_energy_percent": {"H": 48, "N": 39, "C": 13}}, {"branches": 2, "range_cm-1": [481, 508], "kinetic_energy_percent": {"H": 70, "N": 24}}, {"branches": 2, "range_cm-1": [526, 571], "kinetic_energy_percent": {"H": 86, "N": 11}}, {"branches": 4, "range_cm-1": [865, 898], "kinetic_energy_percent": {"N": 64, "H": 22, "C": 14}}, {"branches": 8, "range_cm-1": [1013, 1065], "kinetic_energy_percent": {"H": 65, "N": 20, "C": 15}}, {"branches": 4, "range_cm-1": [1137, 1149], "kinetic_energy_percent": {"H": 71, "C": 19, "N": 10}}, {"branches": 4, "range_cm-1": [1170, 1209], "kinetic_energy_percent": {"H": 61, "N": 33}}, {"branches": 4, "range_cm-1": [1239, 1280], "kinetic_energy_percent": {"H": 64, "N": 23, "C": 13}}, {"branches": 4, "range_cm-1": [1359, 1390], "kinetic_energy_percent": {"H": 84, "N": 14}}, {"branches": 4, "range_cm-1": [1418, 1431], "kinetic_energy_percent": {"H": 84, "C": 15}}, {"branches": 4, "range_cm-1": [1449, 1475], "kinetic_energy_percent": {"H": 95}}, {"branches": 4, "range_cm-1": [1482, 1504], "kinetic_energy_percent": {"H": 95}}, {"branches": 4, "range_cm-1": [1529, 1561], "kinetic_energy_percent": {"H": 91}}, {"branches": 4, "range_cm-1": [1653, 1700], "kinetic_energy_percent": {"H": 93}}, {"branches": 4, "range_cm-1": [2947, 2956], "kinetic_energy_percent": {"H": 96}}, {"branches": 4, "range_cm-1": [3024, 3032], "kinetic_energy_percent": {"H": 92}}, {"branches": 4, "range_cm-1": [3076, 3082], "kinetic_energy_percent": {"H": 91}}, {"branches": 4, "range_cm-1": [3218, 3240], "kinetic_energy_percent": {"H": 94}}, {"branches": 4, "range_cm-1": [3258, 3282], "kinetic_energy_percent": {"H": 93}}, {"branches": 4, "range_cm-1": [3493, 3499], "kinetic_energy_percent": {"H": 93}}], "zero_point_energy_meV_per_atom": 252.8, "vibrational_free_energy_meV_per_atom": {"50 K": 253, "100 K": 251, "200 K": 246, "298 K": 237, "600 K": 193, "1000 K": 103}, "vibrational_entropy_J_per_K_mol_atoms": {"50 K": 1.2, "100 K": 3.4, "200 K": 7.2, "298 K": 10.1, "600 K": 17.6, "1000 K": 25.6}, "isochoric_heat_capacity_J_per_K_mol_atoms": {"50 K": 2.1, "100 K": 4.3, "200 K": 6.6, "298 K": 8.3, "600 K": 13.5, "1000 K": 17.8}, "isochoric_specific_heat_at_298_K_J_per_g_K": 1.63, "mean_on_site_force_constant_N_per_m": {"C": 829, "H": 243, "N": 697}, "rms_displacement_along_one_axis_at_298_K_Å": null, "rms_displacement_along_one_axis_at_0_K_Å": null, "rms_displacement_by_axis_at_298_K_Å": null}, "structure": {"cell": {"a": 9.815, "b": 3.805, "c": 7.447, "beta": 107.51}, "sites": [["C", "4e", 0.1599, 0.0467, 0.4633], ["H", "4e", 0.0952, 0.6044, 0.8429], ["H", "4e", 0.1133, 0.1888, 0.9564], ["H", "4e", 0.1531, 0.5788, 0.0925], ["H", "4e", 0.3134, 0.1342, 0.3333], ["H", "4e", 0.3746, -0.0363, 0.0561], ["H", "4e", 0.4933, 0.2221, 0.63], ["N", "4e", 0.3071, 0.0478, 0.4612], ["N", "4e", 0.3884, 0.2178, 0.1062]], "relaxed_in": "r²SCAN+rVV10", "starting_structure": "a measured one from the Crystallography Open Database"}, "ground_state": {"method": "r²SCAN+rVV10", "program": "dft", "energy_above_hull_meV_per_atom": 218, "magnetic_order": "none"}, "notes_on_the_results": {"notes": ["No mode is imaginary at the wavevectors that were calculated. Between them the interpolation dips to 31i cm⁻¹ in a few modes, which is probably its own error. Calculated directly at q = (0, 1/5, 0), where it gave 30i, the lowest mode is 26 cm⁻¹.", "The mode of 23 cm⁻¹ at q = (1/2, 0, 0) is within the calculation's noise of zero, and so might be imaginary.", "The zone's boundary is listed only where a wave doubles the cell. The softest mode there has 69% of its kinetic energy on N, 19% on C and 12% on H, and moves the atoms mostly along b.", "The displacements are unsettled and may be far off, and the sums at 50 to 200 K are less sure than the rest, since they rest on the longest waves, which the interpolation makes too soft.", "The dispersion's lines are in the reciprocal axes of the conventional cell, and run from Γ up to the wave that doubles the primitive cell. A point with * is interpolated, which is least sure for the lowest branches, and can make a real mode imaginary. At ζ = 0 the longitudinal modes have their shift for that direction. On a superlattice under 10 Å across, a low mode with * can be off by half or more, as one was in our test of HfVGe. Here the interpolation may well make the lowest modes too soft. Only the lowest and the highest modes are listed, and … stands for the rest.", "The remaining notes are on the crystal's structure and ground state.", "Its volume ends 8% smaller than in the measured structure from which it began. The calculation leaves out thermal and zero-point expansion."]}, "run_times": {"this_property": ["r²SCAN+rVV10 single point, 277 runs: from 5 s (36 atoms, 64 k-points) to 61 s (180 atoms, 10 k-points) on 16 vCPUs, summing to 64 min.", "r²SCAN DFPT permittivity and Born charges with their ground state (36 atoms, 36 k-points, further k-points of its own for the field's response): 20 s on 16 vCPUs (Intel Xeon).", "phonopy, phonon spectrum and thermal properties from given force constants (36 atoms): 42 s on 4 vCPUs (Intel Xeon).", "phonopy, phonon density of states from given force constants (36 atoms): 11 s on 4 vCPUs (Intel Xeon).", "phonopy, phonon dispersion from given force constants (36 atoms): 2 s on 4 vCPUs (Intel Xeon).", "Together these used 17 vCPU-hours."]}}